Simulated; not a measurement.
{"formula": "CsRbKH3", "space_group": "P2_1/m", "property": "Bader charges", "method": {"name": "r²SCAN+rVV10, with Bader's analysis of the density", "program": "our DFT code", "known_error": "In our tests on over 100 crystals, our DFT code's and VASP's mean charges of an element differed by 0.01 e in the median, and by about 0.3 e at most, in perchlorates, where our DFT code's match a calculation with all the electrons."}, "notes": ["A Bader charge is not an oxidation state: in a salt it's usually smaller, and in an alloy it also counts how the atoms share the space.", "Our own script averages the atoms' charges, and gives any maximum of the density on a bond between two like atoms of a non-metal or metalloid to those atoms.", "The remaining notes are on the crystal's structure and ground state.", "The gap in r²SCAN+rVV10 is typically 20 to 30% too narrow, by our tests."], "structure": {"cell": {"a": 7.214, "b": 4.17, "c": 10.833, "beta": 101.89}, "sites": [["Cs", "2e", 0.1527, 0.25, 0.1902], ["Rb", "2e", 0.7373, 0.25, 0.4559], ["K", "2e", 0.3655, 0.25, 0.8572], ["H", "2e", 0.0601, 0.25, 0.6656], ["H", "2e", 0.5442, 0.25, 0.664], ["H", "2e", 0.7286, 0.25, 0.0133]], "relaxed_in": "r²SCAN+rVV10", "starting_structure": "a calculated one from the Alexandria database"}, "values": {"mean_charges_e": {"Cs": 0.75, "Rb": 0.77, "K": 0.77, "H": -0.77}, "mean_basin_volumes_Å3": {"Cs": 42.3, "Rb": 31.8, "K": 24.2, "H": 20.1}}, "ground_state": {"method": "r²SCAN+rVV10", "program": "our DFT code", "energy_above_hull_meV_per_atom": 21, "magnetic_order": "none"}, "run_times": {"this_property": ["Our DFT code, r²SCAN+rVV10 single point with Bader charges (12 atoms, 120 k-points): 10 s on 16 vCPUs (Intel Xeon)."]}}